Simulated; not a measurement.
{"formula": "Hf6RuAs2", "space_group": "P-62m", "property": "Mössbauer parameters", "of": {"nucleus": "99Ru"}, "method": {"name": "r²SCAN", "program": "dft", "known_error": "In our tests its isomer shifts missed 11 measured ones by 0.06 mm/s on average, of a range of 1.9."}, "notes": ["The parameters are for atoms at rest. Velocities are for the γ ray of 89.4 keV. The coupling is eQVzz, for the excited level's tabulated quadrupole moment Q of +231 mb (Stone, IAEA, INDC(NDS)-0833, 2021).", "The isomer shift is against Ru metal, from the density at the nucleus by a straight line that is fitted to the measured shifts of 11 sites. Four of those are complex ions, which we calculated in salts of our own choice. We haven't compared this nucleus's calculated couplings with measured ones.", "Spin–orbit coupling is left out, which can move the gradients at and beside Hf. In our tests it moved some heavy elements' by next to nothing, and Bi's in Bi₂Se₃ by over half."], "values": {"sites": {"Ru": {"isomer_shift_mm_per_s": 0.3, "quadrupole_coupling_mm_per_s": 1.41, "Vzz_1e21_V_per_m2": 18.2, "asymmetry": 0, "Vzz_axis": "along c"}}}, "structure": {"cell": {"a": 7.52, "c": 3.532}, "sites": [["Hf", "3f", 0.4101, 0, 0], ["Hf", "3g", 0.7443, 0, 0.5], ["Ru", "1a", 0, 0, 0], ["As", "2d", "1/3", "2/3", 0.5]], "relaxed_in": "r²SCAN", "starting_structure": "a calculated one from the Alexandria database"}, "ground_state": {"method": "r²SCAN", "program": "dft", "energy_above_hull_meV_per_atom": 86, "magnetic_order": "none"}, "notes_on_the_results": {"notes": ["By Löwdin's projections, Ru's d orbitals hold 7.39 electrons, and dxy + dx²−y² − (dxz + dyz)/2 − dz² is +0.06, with z along the axis of Vzz. These counts move charge from anions to cations, so they compare only between sites with like neighbours, and to about 0.03 electron. A positive imbalance makes Vzz more positive, but uneven p orbitals, which aren't counted, often outweigh it."]}, "run_times": {"this_property": ["r²SCAN single point with electric field gradients (9 atoms, 2,783 k-points): 27 s on 16 vCPUs (AMD EPYC).", "r²SCAN single point with electric field gradients (9 atoms, 1,458 k-points): 1.8 min on 4 vCPUs (Intel Xeon).", "r²SCAN single point (9 atoms, 686 k-points): 1.9 min on 4 vCPUs (Intel Xeon).", "Together these used 22 vCPU-minutes."]}}